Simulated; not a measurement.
{"formula": "RbCoTiS3", "space_group": "P2_1/m", "property": "magnetic ordering temperature, exchange couplings and magnons", "method": {"name": "r²SCAN linear response, with a classical Monte Carlo", "program": "The DFT code and UppASD 6.0.2", "known_error": "On insulators it came within a fifth of the measured ordering temperature for 10 of 16 in our first test, but within a quarter for only 3 of 11 in a second, where it gave 0.5 to 5 times the measured one."}, "notes": ["These values belong to the calculated collinear order, which may well not be the real one, and another order would have others.", "The spins are turned slightly, with all the electrons free to relax, and the energy is mapped on E = −Σ J e·e over pairs of unit vectors, so a positive J favours parallel spins.", "The response is on a k-mesh of 120 points, with 132 empty bands and a smearing of 0.05 eV.", "The model leaves out anisotropy, which can hold a collinear order against a small gain.", "The Curie–Weiss temperature is much rougher than an ordering temperature, and can have the wrong sign where couplings compete.", "A coupling's neighbours are the number of such pairs that an atom of its first site has, on average.", "With the same couplings, quantum spins S would have mean-field and Curie–Weiss temperatures (S + 1)/S times as large as these classical ones.", "The remaining notes are on the crystal's structure and ground state.", "r²SCAN's large moments can open a gap in a chalcogenide or pnictide of Fe, Co or Ni that is really a metal, as FeSe is, though a real gap may also be over twice as wide.", "r²SCAN can choose the wrong magnetic order, or give one to a crystal that really has none.", "r²SCAN puts the magnetic metals Cr, Fe and Co too low in energy beside many of their compounds, so this crystal's energy above the hull may be too high."], "caution": "Some of these results are doubtful; see the notes after them.", "structure": {"cell": {"a": 8.586, "b": 3.585, "c": 9.344, "beta": 115.17}, "sites": [["Rb", "2e", 0.2372, 0.25, 0.2536], ["Co", "2e", 0.0787, 0.25, 0.611], ["Ti", "2e", 0.6872, 0.25, 0.1586], ["S", "2e", 0.1278, 0.25, 0.8652], ["S", "2e", 0.5216, 0.25, 0.8628], ["S", "2e", 0.7857, 0.25, 0.4427]], "relaxed_in": "r²SCAN", "starting_structure": "a calculated one from the Alexandria database"}, "values": {"neel_temperature_K": null, "mean_field_temperature_K": null, "curie_weiss_temperature_K": -323, "model_keeps_the_order": false, "magnon_bandwidth_meV": null, "mean_spins_with_what_they_induce_μB": {"Co": 1.71}, "chief_couplings": [{"pair": "Co–Co", "distance_Å": 2.64, "neighbours": 2, "spins": "opposed", "J_meV": -33.4}, {"pair": "Co–Co", "distance_Å": 3.59, "neighbours": 2, "spins": "parallel", "J_meV": -12.0}, {"pair": "Co–Co", "distance_Å": 5.72, "neighbours": 2, "spins": "opposed", "J_meV": 3.0}, {"pair": "Co–Co", "distance_Å": 8.14, "neighbours": 2, "spins": "opposed", "J_meV": -0.04}, {"pair": "Co–Co", "distance_Å": 10.28, "neighbours": 4, "spins": "parallel", "J_meV": 0.17}]}, "ground_state": {"method": "r²SCAN", "program": "dft", "energy_above_hull_meV_per_atom": 1, "magnetic_order": "antiferromagnetic"}, "notes_on_the_results": {"notes": ["With all its spins parallel, the crystal lies 25 meV per spin above this order in r²SCAN, which is far less than in the model. So its spins don't follow the model, and none of these values can be relied on.", "In this calculation it is an insulator, with a gap of 0.39 eV. That is judged on a k-mesh, between whose points so narrow a gap may close. The moment on Ti (0.16 μB) counts as induced, and not as a spin.", "All of one atom's couplings add up to: Co +39.9 meV. In such a sum each counts as positive where it favours this order. The model fades them out between 7 and 14 Å, and each sum is of the faded ones, though the chief couplings are given whole. In the model, parallel spins lie 62 meV per spin above this order, with the structure held.", "Cooled in UppASD, the model ends in a spiral or canted state, 5.7 meV per spin below this order. That gain is 22.3% of the cooled state's energy. In that state the Co–Co pairs at 2.64 Å that are opposed in this order have a mean cosine of −0.57, and the Co–Co pairs at 3.59 Å that are parallel in this order have a mean cosine of −0.35.", "In a classical Monte Carlo (UppASD) the cooled state orders at 19 K, against 198 K in mean field. Since that state isn't the collinear order that was calculated, neither of its temperatures is given as a value. Couplings from small turns may not hold so far from the calculated order, so they suggest only that turning some spins would lower it. Its couplings of over a twentieth of the strongest join the spins only into chains. The Monte Carlo's figure then rests on what little holds the order together, and on the shape of the sample that was simulated, so it isn't given as a value. Whether and where the real crystal orders would also depend on quantum fluctuations and on the anisotropy, which is left out.", "The remaining notes are on the crystal's structure and ground state.", "Against the structure on which the magnetic orders were first compared, the lowest one's relaxation shifts atoms by up to 0.09 Å."]}, "run_times": {"this_property": ["r²SCAN single point (12 atoms, 60 k-points, spin-polarised, light settings): 31 s on 4 vCPUs (Intel Xeon).", "r²SCAN single point with exchange couplings (12 atoms, 120 k-points, spin-polarised): 7.0 min on 16 vCPUs (Intel Xeon).", "UppASD, classical Heisenberg Monte Carlo temperature scan with the model's ground state (2 spins and 80 couplings per cell, supercells of some thousands of spins): 33 s on 16 vCPUs (AMD EPYC).", "Together these used 2.1 vCPU-hours."]}}